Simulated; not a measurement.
{"formula": "BiAs3", "space_group": "R-3m", "property": "orbital make-up of the electronic states", "method": {"name": "r²SCAN+rVV10, with Löwdin's projections of the states", "program": "our DFT code", "known_error": "In our tests on 61 crystals, our DFT code and VASP agreed within 0.05 eV on a centre and 1 point on a share nine times in ten, but another choice of orbitals often changes a share by 10 to 60% of itself, and typically moves a centre by 0.1 eV, or by 0.3 for an early metal's d and 0.7 for a metal's p."}, "notes": ["Our DFT code projects the states on free atoms' orbitals, made orthogonal by Löwdin's method, and our own script averages over energy, so counts and shares are approximate.", "A shell's centre is the mean energy of the middle 80% of its filled states, over all its element's atoms, and its marks are the means around their 10% and 90% points. Its count includes its share of the bonds, so a formally empty shell has one too.", "Energies are from the Fermi level, and states are counted down to −17 eV. A shell may have gaps between its marks, so its centre is a mean and needn't be a level. Weight in a distant band can pull a mark far out, and the centre too.", "Densities of states are of both spins, and are converged to about 5%, except beside narrow peaks and in dips. Those at the Fermi level are averaged over about 0.1 eV, so beside a steep edge they take in its tail.", "The rest of the states lies in shells that aren't named, such as most elements' outer s, or in no orbital, as between the atoms.", "These states are calculated without spin–orbit coupling, which would split Bi 6p."], "values": {"filled_shells": {"Bi 6s": {"electrons_per_atom": 1.9, "centre_eV": -11.22, "lower_mark_eV": -13.6, "upper_mark_eV": -5.3}, "Bi 6p": {"electrons_per_atom": 2.7, "centre_eV": -3.8, "lower_mark_eV": -9.5, "upper_mark_eV": -1.2}, "As 4s": {"electrons_per_atom": 1.8, "centre_eV": -11.15, "lower_mark_eV": -14.1, "upper_mark_eV": -5.3}, "As 4p": {"electrons_per_atom": 3.3, "centre_eV": -3.77, "lower_mark_eV": -9.0, "upper_mark_eV": -1.6}}, "states_at_the_fermi_level_per_eV_per_atom": 0.12, "mean_states_per_eV_per_atom_in_ranges_from_the_fermi_level": {"−1.5 to 0 eV": 0.23, "−0.3 to 0 eV": 0.16, "0 to 0.3 eV": 0.11, "0 to 1.5 eV": 0.42}, "shares_at_the_fermi_level_percent": {"As 4p": 48, "Bi 6p": 31, "As 4s": 14, "Bi 6s": 4, "the rest": 3}, "states_at_the_fermi_level_per_eV_per_atom_of_its_element": {"Bi 6s": 0.019, "Bi 6p": 0.15, "As 4s": 0.022, "As 4p": 0.079}}, "structure": {"cell": {"a": 7.939, "c": 11.532}, "sites": [["Bi", "6c", 0, 0, 0.2398], ["As", "18h", 0.1573, 0.8427, 0.5535]], "relaxed_in": "r²SCAN+rVV10", "starting_structure": "a calculated one, made by putting other elements into a structure from the Materials Project or the Crystallography Open Database and relaxing it with the learned potential PET-OMat"}, "ground_state": {"method": "r²SCAN+rVV10", "program": "our DFT code", "energy_above_hull_meV_per_atom": 28, "magnetic_order": "none"}, "notes_on_the_results": {"notes": ["Within 1.5 eV of the Fermi level the density of states, per eV and atom and averaged over about 0.1 eV, is highest (0.71) at the upper end of that range. Within 1.5 eV of the Fermi level it is lowest (0.093) at +0.05 eV."]}, "run_times": {"this_property": ["Our DFT code, r²SCAN+rVV10 single point with density of states (8 atoms, 6×6×6 k-mesh, 11×11×11 k-mesh for the density of states): 15 s on 16 vCPUs (AMD EPYC)."]}}